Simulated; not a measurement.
{"what": "the O 1s XPS line, atom by atom", "series": ["the O 1s line in this stack, by the atom's bonds and depth, with typical atoms of the commonest and the most unlike bondings", "the core lines of amorphous SiO₂ between electrodes, by the electrode", "the O 1s line of O in each bonding at an interface, from that of the amorphous SiO₂ there, by the stack"], "stack": "amorphous SiO₂ between W(110) electrodes with 1.8 more O per nm²", "model": "The clean cell has 210 atoms and an area of 114 Å², with sides of 10.4 and 11.0 Å. It repeats the electrode and the oxide with no vacuum, so it's a shorted capacitor with two interfaces, whose outer planes of metal are 19.6 Å apart. The electrode is 5 atomic planes of bcc W(110). It has r²SCAN's lattice. The oxide has 2 O atoms beyond its formula for each interface. The learned potential PET-MAD melted the oxide and cooled it over 19 ps to its bulk's density, with springs that kept the electrode whole, the silica fully bonded and the layers from mixing. r²SCAN took the lowest of 2 such stacks, tried 28 local disturbances on it (none of the last round lowered it by over 0.06 eV), and relaxed its atoms and period. It is one model, and a real interface has many structures. A barrier comes from a straight line through the oxide's inner potentials, extended towards the metal, though in a glass they can bend. ", "method": "XPS binding energies by ΔSCF in VASP 6.6.1, with plane waves to 420 eV and PAW potentials, in the meta-GGA r²SCAN, the meta-GGA LAK and the GGA PBEsol, each self-consistent. A binding energy is the total energy with one core electron taken from one atom, less the ground state's, with the atoms held. The valence electrons relax about the hole. The hole is spherical and has no spin, and the other core electrons are frozen, so there are no multiplets, spin–orbit splittings, satellites or widths. The structures were relaxed beforehand in our DFT code's r²SCAN. The runs have the one k-point (¼, ¼, 0), 0.2 eV of Gaussian smearing and no spin. The electron goes to the Fermi level, so the cell stays neutral. The hole's periodic images are removed by this study's own model of a Gaussian charge between grounded plates, with the oxide's calculated optical permittivity. The metal's electrons screen the hole, partly on its own atom, whose gain is counted in the bands within about 1 eV of the Fermi level. Holes are made only in the metal and within about 5.5 Å of it, since in so small a cell a further one and its images can pull the oxide's conduction band down to the Fermi level. The PAW files are O, Si_GW and W_sv_GW. Where mixing didn't settle, a run went on by direct minimisation, and any error from FEXCP is that first try's.", "known_errors": "Against measurements, this study's HSE06 values (r²SCAN's at metals) were off on average by 0.32 eV (28.4%) in 55 shifts of atoms at interfaces or defects (with the right sign in 50 of the 51 of 0.3 eV or more), 0.33 eV (12.1%) in 16 shifts between layers (with the right sign in 16 of the 16 of 0.3 eV or more) and 0.42 eV (42% of a typical shift of 1 eV) in 38 lines counted from another element's or from a metal's Fermi level. Our marks are 25% with nine right signs in ten for each of the first two groups, and 0.5 eV for the third. By those, the first misses. Without GeO₂'s values, whose miss led us to change Ge's PAW file, the first group was 0.29 eV (26.6%) off, and the first misses. 49 more measured values have no calculated one. A measured peak's assignment to a bonding is itself often inferred, and some were measured on another shell, as Ga's and Ge's 3d. Of the shifts in the first two groups, O's 12 were 0.50 eV (32.1%) off. As a test of the frozen core, HSE06's shifts between gas molecules were set against all-electron ΔSCF in PySCF: O 1s was, on average over 15 shifts, 0.02 eV (1%) off. The oxide's binding energies include this model's interface dipole, and are probably too high: against 18 measurements, such stacks' barriers for electrons in our DFT code's HSE06 were 0.8 eV off on average (25%) with oxidised interfaces and 1.3 eV (42%) with stoichiometric ones, mostly too low. In r²SCAN, in two stacks on Ru, a 4 × 4 mesh of k-points lowered the metal's line by 0.12 to 0.13 eV, which can be most of a metal atom's shift, and six of the oxide's by up to 0.06 eV (6% of a shift of 1 eV). In four stacks, twice the area moved eight of the oxide's lines by −0.07 to +0.12 eV. It raised most those whose hole draws part of an electron into the oxide, as happens where the barrier is low. ", "conventions": "A shift is positive where the binding energy is higher, and counts from a layer's mean line in the clean stack: O 1s from that of the amorphous SiO₂. A mean line is that of the layer's regular inner atoms, with their mean initial state and the mean screening of up to three of them. In the oxide they are those 3 to 5.5 Å from the metal, which screens them more than it would a thick film, and so unevenly that this zero is uncertain by a few tenths of an eV. A shift's initial-state part is that of the core's Kohn–Sham level in the ground state, and its final-state part is the rest, which comes from how the hole is screened. Each binding energy is calculated as a difference from the same line in a gas, and put on an absolute scale by the measured O 1s at 539.9 eV in H₂O (as given in Huang, J. Chem. Theory Comput., 20, 7990, 2024). A shift uses no measured value. Bader charges are our DFT code's, in r²SCAN, without the hole. Atoms keep their numbers in the clean stack. A depth counts from the plane that divides two layers, which an interface's own atoms can lie on either side of.", "mean_lines": [{"line": "O 1s", "layer": "amorphous SiO₂", "inner_atoms": 26, "of_which_a_hole_counts_in_the_mean": 3, "shift_eV": "the zero", "O 1s binding energy from the Fermi level, eV": {"r²SCAN": 532.63, "LAK": 532.67, "PBEsol": 532.64}, "standard_deviation_of_their_initial_state_shifts_in_PBEsol_eV": 0.15, "part of the line that is screening by the other layers, in the continuum model, eV": -0.63}], "atoms_with_a_hole": [{"atom": "O141", "place": "1.1 Å outside the electrode's outer plane at interface 1", "bonds_angstrom": {"W67": 1.997, "W78": 2.042, "W77": 2.118}, "bond_angles_degrees": [86, 90, 101], "bader_charge": -1.16, "O 1s shift, eV": {"r²SCAN": -2.07, "LAK": -2.21, "PBEsol": -1.81}, "parts_of_PBEsol's_shift_eV": {"initial_state": 0.48, "final_state": -2.29}, "O 1s binding energy from the Fermi level, eV": {"r²SCAN": 530.56, "LAK": 530.46, "PBEsol": 530.83}}, {"atom": "O120", "place": "1.7 Å into the amorphous SiO₂ from the electrode's outer plane at interface 1", "bonds_angstrom": {"Si142": 1.643, "W73": 2.179, "W74": 2.181}, "bond_angles_degrees": [77, 95, 126], "bader_charge": -1.47, "O 1s shift, eV": {"r²SCAN": -1.4, "LAK": -1.46, "PBEsol": -1.26}, "parts_of_PBEsol's_shift_eV": {"initial_state": 0.34, "final_state": -1.6}, "O 1s binding energy from the Fermi level, eV": {"r²SCAN": 531.22, "LAK": 531.21, "PBEsol": 531.38}, "its_gain_of_electrons_with_the_hole_in_r²SCAN": -0.03}, {"atom": "O138", "place": "2.2 Å into the amorphous SiO₂ from the electrode's outer plane at interface 1", "bonds_angstrom": {"Si157": 1.615, "W70": 1.949}, "bond_angles_degrees": [135], "bader_charge": -1.45, "O 1s shift, eV": {"r²SCAN": -1.68, "LAK": -1.71, "PBEsol": -1.56}, "parts_of_PBEsol's_shift_eV": {"initial_state": -0.06, "final_state": -1.5}, "O 1s binding energy from the Fermi level, eV": {"r²SCAN": 530.95, "LAK": 530.96, "PBEsol": 531.08}, "its_gain_of_electrons_with_the_hole_in_r²SCAN": -0.03}, {"atom": "O191", "place": "2.5 Å into the amorphous SiO₂ from the electrode's outer plane at interface 1", "bonds_angstrom": {"Si101": 1.635, "Si113": 1.724, "W66": 2.465}, "bond_angles_degrees": [83, 122, 151], "bader_charge": -1.67, "O 1s shift, eV": {"r²SCAN": -0.68, "LAK": -0.73, "PBEsol": -0.62}, "parts_of_PBEsol's_shift_eV": {"initial_state": 0.37, "final_state": -0.99}, "O 1s binding energy from the Fermi level, eV": {"r²SCAN": 531.95, "LAK": 531.95, "PBEsol": 532.03}, "its_gain_of_electrons_with_the_hole_in_r²SCAN": -0.03}, {"atom": "O92", "place": "3.2 Å into the amorphous SiO₂ from the electrode's outer plane at interface 1", "bonds_angstrom": {"Si197": 1.616, "Si183": 1.627}, "bond_angles_degrees": [133], "bader_charge": -1.68, "O 1s shift, eV": {"r²SCAN": -0.29, "LAK": -0.29, "PBEsol": -0.3}, "parts_of_PBEsol's_shift_eV": {"initial_state": 0.17, "final_state": -0.47}, "O 1s binding energy from the Fermi level, eV": {"r²SCAN": 532.33, "LAK": 532.39, "PBEsol": 532.34}, "its_gain_of_electrons_with_the_hole_in_r²SCAN": 0.0}, {"atom": "O93", "place": "5.0 Å into the amorphous SiO₂ from the electrode's outer plane at interface 1", "bonds_angstrom": {"Si135": 1.604, "Si101": 1.608}, "bond_angles_degrees": [146], "bader_charge": -1.68, "O 1s shift, eV": {"r²SCAN": 0.28, "LAK": 0.29, "PBEsol": 0.27}, "parts_of_PBEsol's_shift_eV": {"initial_state": 0.01, "final_state": 0.26}, "O 1s binding energy from the Fermi level, eV": {"r²SCAN": 532.91, "LAK": 532.96, "PBEsol": 532.92}, "its_gain_of_electrons_with_the_hole_in_r²SCAN": 0.0}, {"atom": "O152", "place": "4.7 Å into the amorphous SiO₂ from the electrode's outer plane at interface 2", "bonds_angstrom": {"Si167": 1.623, "Si129": 1.64}, "bond_angles_degrees": [130], "bader_charge": -1.68, "O 1s shift, eV": {"r²SCAN": 0.08, "LAK": 0.08, "PBEsol": 0.07}, "parts_of_PBEsol's_shift_eV": {"initial_state": -0.13, "final_state": 0.2}, "O 1s binding energy from the Fermi level, eV": {"r²SCAN": 532.71, "LAK": 532.75, "PBEsol": 532.71}, "its_gain_of_electrons_with_the_hole_in_r²SCAN": 0.0}, {"atom": "O123", "place": "2.1 Å into the amorphous SiO₂ from the electrode's outer plane at interface 2", "bonds_angstrom": {"Si148": 1.673, "W14": 1.907}, "bond_angles_degrees": [103], "bader_charge": -1.38, "O 1s shift, eV": {"r²SCAN": -2.55, "LAK": -2.62, "PBEsol": -2.36}, "parts_of_PBEsol's_shift_eV": {"initial_state": -0.39, "final_state": -1.97}, "O 1s binding energy from the Fermi level, eV": {"r²SCAN": 530.08, "LAK": 530.06, "PBEsol": 530.28}, "its_gain_of_electrons_with_the_hole_in_r²SCAN": -0.04}, {"atom": "O114", "place": "1.4 Å outside the electrode's outer plane at interface 2", "bonds_angstrom": {"Si180": 1.652, "W8": 2.173, "W12": 2.203, "W15": 2.245}, "bader_charge": -1.49, "O 1s shift, eV": {"r²SCAN": -0.31, "LAK": -0.4, "PBEsol": -0.16}, "parts_of_PBEsol's_shift_eV": {"initial_state": 1.36, "final_state": -1.52}, "O 1s binding energy from the Fermi level, eV": {"r²SCAN": 532.32, "LAK": 532.27, "PBEsol": 532.49}}], "agreement_of_the_functionals_on_those_shifts": {"margin": 0.1, "all methods": {"on_each_atom's_sign": {"agree": 8, "disagree": 0, "too_close_to_tell": 1}, "on_each_pair's_order": {"agree": 35, "disagree": 1}}, "LAK against r²SCAN": {"on_each_atom's_sign": {"agree": 8, "disagree": 0, "too_close_to_tell": 1}, "on_each_pair's_order": {"agree": 35, "disagree": 0, "too_close_to_tell": 1}, "mean_difference": -0.0478, "mean_absolute_difference_as_percent_of_the_mean_size": 4.8, "mean_absolute_difference_in_changes_between_atoms_as_percent_of_their_mean_size": 4.8}, "PBEsol against r²SCAN": {"on_each_atom's_sign": {"agree": 8, "disagree": 0, "too_close_to_tell": 1}, "on_each_pair's_order": {"agree": 35, "disagree": 0, "too_close_to_tell": 1}, "mean_difference": 0.0989, "mean_absolute_difference_as_percent_of_the_mean_size": 10.2, "mean_absolute_difference_in_changes_between_atoms_as_percent_of_their_mean_size": 9.6}}, "PBEsol's initial-state shifts of all the O atoms, with no hole": [{"layer": "amorphous SiO₂", "bonded_to": "two Si", "atoms": 70, "mean_eV": 0.0, "range_eV": [-0.34, 0.22]}, {"layer": "amorphous SiO₂", "bonded_to": "two Si and one W", "atoms": 4, "mean_eV": 0.51, "range_eV": [0.37, 0.61]}, {"layer": "amorphous SiO₂", "bonded_to": "one Si and one W", "atoms": 3, "mean_eV": -0.19, "range_eV": [-0.39, -0.06]}, {"layer": "amorphous SiO₂", "bonded_to": "two W and one Si", "atoms": 4, "mean_eV": 0.3, "range_eV": [0.2, 0.34]}, {"layer": "amorphous SiO₂", "bonded_to": "three W and one Si", "atoms": 5, "mean_eV": 1.14, "range_eV": [1.01, 1.36]}, {"layer": "amorphous SiO₂", "bonded_to": "three W", "atoms": 2, "mean_eV": 0.52, "range_eV": [0.48, 0.56]}], "median minutes for one hole on 32 CPUs, with each functional starting from the last one's orbitals": {"PBEsol": 12.5, "r²SCAN": 6.4, "LAK": 6.3}, "run_times": ["single points of the ground state in VASP, in PBEsol, then r²SCAN, then LAK (210 atoms): 1,596 s on 32 vCPUs (Intel Xeon).", "single points with a core hole in VASP, in PBEsol, then r²SCAN, then LAK, 9 runs (210 atoms): 943 to 2,693 s each on 32 vCPUs (AMD EPYC, Intel Xeon)."]}